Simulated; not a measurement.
{"formula": "YbAs", "space_group": "Fm-3m", "property": "relaxed structure and ground state", "method": {"name": "AM05", "program": "VASP 6.6.1", "in_general": "The crystal is relaxed with density functional theory in VASP, a plane-wave PAW code, using AM05, a GGA functional, with spin. DFT starts from a learned potential's guess (PET-MAD or PET-OMat) where that lies near the starting structure, and from the starting structure too where the guess goes far. A few collinear magnetic orders are tried wherever a moment survives, and the relaxation keeps the starting symmetry unless such an order lowers it. All this is at 0 K, for perfectly ordered crystals, without zero-point energy, spin–orbit coupling, a Hubbard U or long-range dispersion forces. VASP gives the energies, forces and stresses, and our own optimiser moves the atoms and the cell, with the stress corrected for the finite cutoff."}, "notes": ["Yb's 4f electrons are in the valence. Functionals often place such levels poorly, and we haven't tested AM05 on them."], "structure": {"cell": {"a": 5.702}, "sites": [["Yb", "4a", 0, 0, 0], ["As", "4b", 0.5, 0.5, 0.5]], "relaxed_in": "AM05", "starting_structure": "a measured one from the Crystallography Open Database", "before_relaxation": {"space_group": "Fm-3m", "cell": {"a": 5.698}, "sites": [["Yb", "4a", 0, 0, 0], ["As", "4b", 0.5, 0.5, 0.5]]}}, "values": {"volume_Å3_per_atom": 23.17, "density_g_per_cm3": 8.89, "formation_energy_eV_per_atom": -1.144, "band_gap_eV": 0.0, "magnetic_order": "none"}, "measured": ["Measured at an unlisted temperature: a = 5.698 Å (Wyckoff, Crystal Structures, volume 1, 1963; COD 9008770). The relaxed volume is 0.2% larger."], "notes_on_the_results": {"notes": ["Relaxed YbAs: space group Fm-3m, 2 atoms in the primitive cell, 23.17 Å³ per atom, 8.89 g/cm³", "Neighbours: Yb has 6 As at 2.85 Å [YbAs₆ octahedron]. As has 6 Yb at 2.85 Å.", "Formation energy: −1.144 eV per atom, from fcc Yb (space group Fm-3m) and grey As (space group R-3m).", "Magnetism: no moments. No lower state came from starting with parallel spins.", "Band gap (AM05): none, so it is a metal. The density of states at the Fermi level, averaged over about 0.1 eV, is 1.55 per eV per atom."]}, "run_times": {"this_calculation": ["VASP, AM05 single point, 3 runs (2 atoms, light settings): from 11 s (1,024 k-points) to 28 s (1,024 k-points, spin-polarised) on 16 vCPUs, summing to 51 s.", "The learned potential PET-OMat, finite-difference Hessian to precondition DFT's relaxation, 2 runs (2 atoms): 9 to 12 s each on 4 vCPUs (Intel Xeon).", "VASP, AM05 relaxation, 2 runs (2 atoms): 45 s (13×13×13 k-mesh, 3 steps) and 67 s (1,024 k-points, 5 steps) on 16 vCPUs.", "VASP, AM05 single point with band energies (2 atoms, 1,024 k-points, bands at 96 k-points): 15 s on 16 vCPUs (Intel Xeon).", "Together these used 49 vCPU-minutes."]}}